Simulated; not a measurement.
{"material": "amorphous Zr₈₄Ti₁₆ oxide", "family": "amorphous high-κ oxides", "design": {"base": "Zr", "second": "Ti", "second_percent": 16, "third": null, "third_percent": 0, "fourth": null, "fourth_percent": 0, "nitrogen": 0}, "nominal_atomic_percent": {"O": 66.67, "Ti": 5.33, "Zr": 28.0}, "method": "One cell of this glass, which learned potentials quenched from the melt and DFT then relaxed. One cell's values scatter about the glass's. Springs kept the hot anions from pairing. So fast a quench leaves more disorder than a real glass has, and the composition may really crystallise or unmix. VASP then calculated the cells in r²SCAN+rVV10 at one k-point, without spin. A cell counts as relaxed if no force is over 0.15 eV/Å. A learned potential proposes how the ions follow a strain or a field, and directions in which it slides are pinned. That can leave one cell's modulus a fifth too high. The moduli are Voigt's averages, an upper bound. Neighbours are counted within 1.32 times the cation's usual distance to its three nearest anions, and their means are over the cations. The mean bond length averages each kind of bond's median. The formation energy is from the elements' crystals and molecules, whose runs had their own cutoff and k-meshes, with no correction. The electrons' responses are plain r²SCAN's. The spectrum is of independent electrons on a finer mesh, with the empty bands raised by HSE06's shift. Tauc's line is fitted where α is 30,000 to 200,000 per cm, and no gap is given where it ends well below the cells' lowest transitions. The index is at 633 nm, from ε∞ in a finite field, with that spectrum's dispersion.", "check_against_measurements": {"summary": "Against measurements on dense films and bulk glasses of oxides and oxynitrides, this method's mean error, and its root-mean-square error in a change, were: density 1% low and 5% (45 cases); Young's modulus 18% low and 21% (29 cases); index 1% high and 3% (34 cases); dielectric constant κ 3% low and 37% (76 cases); Tauc gap 13% low and 23% (31 cases, and 1 with no value). Over amorphous materials of all sorts, they were 1% high and 2% for 50 bond lengths, and 1% high and 13% for 53 coordination numbers. No formation energy or thermal conductivity was compared.", "properties": {"density": {"bar": "met", "least_change_taken_as_resolved": "12%"}, "Young's modulus": {"bar": "missed, with an error in a change of 21% (23% among films), against a bar of 11% and 64% for predicting no change", "least_change_taken_as_resolved": "26%"}, "refractive index": {"bar": "missed, with an error in a change of 4.1% among films, against a bar of 3.5% and 19% for predicting no change", "least_change_taken_as_resolved": "7%"}, "dielectric constant κ": {"bar": "missed, with an error in a change of 37% (45% among films), against a bar of 15% and 90% for predicting no change", "least_change_taken_as_resolved": "57%"}, "Tauc gap": {"bar": "missed, with an error in a change of 23%, against a bar of 9% and 39% for predicting no change", "least_change_taken_as_resolved": "26%"}, "mean bond length": {"bar": "missed, with an error in a change of 2.7% among films, against a bar of 2% and 22% for predicting no change", "least_change_taken_as_resolved": "4%"}, "mean coordination number": {"bar": "missed, with an error in a change of 13% (15% among films), against a bar of 10% and 69% for predicting no change", "least_change_taken_as_resolved": "17%"}}}, "known_limit": "In the comparison with measurements, five of nine films with much La or Zr had a calculated κ of 1.6 to 1.8 times the measured one, though two of LaLuO₃ had a third too little. So a rise in κ that comes from adding either may not be real.", "atoms_in_the_cell": {"O": 68, "Ti": 6, "Zr": 28}, "density_g_per_cm3": 5.086, "youngs_modulus_gpa": 112.823, "mean_coordination": 6.176, "mean_bond_length_angstrom": 2.099, "formation_energy_ev_per_atom": -3.568, "static_dielectric_constant": 23.843, "refractive_index": 2.202, "tauc_gap_ev": 4.112, "bulk_modulus_gpa": 117.685, "shear_modulus_gpa": 42.091, "electronic_dielectric_constant": 4.661, "hse06_gap_between_levels_at_gamma_ev": 4.339, "failures": [], "structure_from_the_learned_potential": {"cubic_cell_side_angstrom": 10.879, "positions_angstrom": {"O": [[7.804, 3.763, 4.395], [8.906, 5.851, 6.28], [2.594, 9.82, 9.372], [5.403, 10.478, 9.013], [1.327, 0.142, 5.984], [3.494, 6.473, 9.143], [8.784, 9.188, 10.094], [9.942, 3.307, 1.127], [9.013, 9.062, 4.823], [9.753, 0.353, 1.376], [7.043, 7.367, 1.964], [1.463, 2.793, 2.927], [5.461, 2.299, 8.247], [6.564, 5.294, 7.338], [4.802, 6.266, 0.895], [6.586, 10.158, 5.702], [5.705, 9.063, 0.2], [2.132, 2.714, 5.652], [3.661, 3.638, 0.635], [0.412, 7.588, 5.375], [9.907, 6.698, 9.488], [8.731, 6.19, 3.85], [7.795, 2.143, 6.914], [2.702, 5.483, 2.104], [6.661, 4.801, 2.32], [1.226, 8.842, 7.393], [8.038, 1.044, 3.976], [4.709, 9.749, 3.862], [5.278, 1.688, 5.48], [8.186, 1.96, 9.534], [0.85, 5.596, 0.185], [1.498, 7.844, 2.513], [1.745, 1.242, 0.727], [10.443, 1.308, 4.104], [5.289, 4.478, 9.517], [9.516, 8.313, 7.422], [4.215, 1.272, 10.864], [5.117, 1.348, 2.468], [7.129, 9.696, 2.93], [7.021, 6.985, 9.676], [2.305, 4.033, 9.394], [10.813, 2.899, 9.385], [9.543, 8.499, 2.363], [2.59, 0.583, 3.455], [10.25, 3.858, 4.42], [2.633, 1.708, 8.186], [10.499, 2.468, 6.825], [2.868, 8.483, 5.202], [5.216, 4.955, 4.893], [6.973, 8.225, 7.488], [3.723, 3.568, 3.454], [7.731, 4.288, 10.604], [1.998, 5.512, 4.853], [4.537, 7.259, 3.467], [0.091, 5.548, 2.901], [9.088, 5.867, 1.114], [0.825, 5.33, 7.042], [3.554, 9.454, 1.573], [8.902, 4.565, 8.466], [4.29, 10.22, 6.724], [0.682, 8.437, 10.869], [4.242, 7.014, 6.714], [7.764, 10.606, 8.016], [0.476, 9.87, 3.972], [3.669, 4.331, 7.216], [6.743, 7.5, 4.85], [10.697, 0.158, 9.357], [9.688, 10.717, 6.507]], "Ti": [[4.679, 5.625, 8.052], [0.093, 9.466, 5.796], [1.683, 4.591, 3.276], [1.346, 1.438, 4.465], [8.121, 7.935, 3.376], [8.185, 9.381, 6.523]], "Zr": [[10.813, 1.544, 0.212], [7.133, 5.495, 5.261], [7.157, 3.512, 8.775], [6.959, 9.103, 9.452], [9.034, 2.373, 5.243], [10.58, 8.907, 9.297], [4.713, 5.336, 2.814], [4.018, 10.205, 10.605], [2.44, 9.284, 3.365], [8.434, 6.595, 8.128], [9.031, 4.445, 2.619], [2.862, 5.44, 10.845], [6.793, 5.873, 0.505], [10.555, 5.741, 5.156], [4.116, 3.321, 5.44], [5.993, 0.594, 7.307], [9.431, 1.278, 8.178], [5.016, 8.538, 5.528], [1.293, 3.405, 7.657], [2.539, 10.607, 7.561], [3.913, 2.766, 9.542], [6.082, 0.486, 3.891], [3.279, 2.007, 1.895], [0.033, 7.208, 1.389], [5.408, 8.605, 2.181], [9.886, 4.691, 10.3], [9.456, 10.564, 3.144], [2.145, 7.0, 6.444]]}}, "structure_relaxed_by_dft": {"cubic_cell_side_angstrom": 10.866, "positions_angstrom": {"O": [[7.762, 3.745, 4.41], [8.91, 5.848, 6.266], [2.587, 9.781, 9.357], [5.393, 10.459, 9.005], [1.306, 0.109, 5.975], [3.443, 6.482, 9.084], [8.815, 9.174, 10.031], [9.928, 3.303, 1.122], [8.994, 9.042, 4.811], [9.736, 0.331, 1.352], [7.036, 7.347, 1.974], [1.458, 2.798, 2.954], [5.487, 2.286, 8.304], [6.569, 5.284, 7.329], [4.805, 6.292, 0.891], [6.573, 10.157, 5.691], [5.718, 9.056, 0.211], [2.126, 2.717, 5.661], [3.67, 3.649, 0.643], [0.4, 7.559, 5.392], [9.957, 6.721, 9.422], [8.713, 6.167, 3.842], [7.774, 2.154, 6.923], [2.706, 5.502, 2.089], [6.671, 4.789, 2.314], [1.224, 8.802, 7.406], [8.014, 1.054, 3.934], [4.69, 9.732, 3.863], [5.255, 1.687, 5.481], [8.246, 1.963, 9.543], [0.842, 5.593, 0.192], [1.504, 7.824, 2.55], [1.705, 1.295, 0.724], [10.427, 1.281, 4.096], [5.286, 4.513, 9.521], [9.52, 8.353, 7.364], [4.175, 1.261, 10.856], [5.092, 1.324, 2.457], [7.121, 9.676, 2.94], [7.06, 6.986, 9.668], [2.319, 4.048, 9.387], [10.833, 2.93, 9.368], [9.526, 8.478, 2.372], [2.56, 0.582, 3.455], [10.191, 3.833, 4.393], [2.634, 1.713, 8.179], [10.484, 2.463, 6.811], [2.86, 8.465, 5.219], [5.203, 4.952, 4.875], [6.961, 8.223, 7.477], [3.728, 3.554, 3.434], [7.725, 4.265, 10.609], [2.0, 5.488, 4.843], [4.535, 7.24, 3.471], [0.08, 5.533, 2.909], [9.08, 5.87, 1.093], [0.845, 5.321, 7.031], [3.545, 9.44, 1.572], [8.904, 4.592, 8.471], [4.273, 10.202, 6.731], [0.692, 8.431, 0.026], [4.244, 6.98, 6.695], [7.748, 10.604, 8.006], [0.45, 9.817, 3.961], [3.707, 4.296, 7.233], [6.738, 7.496, 4.856], [10.731, 0.153, 9.283], [9.625, 10.751, 6.419]], "Ti": [[4.687, 5.62, 8.047], [0.058, 9.436, 5.767], [1.679, 4.607, 3.256], [1.33, 1.464, 4.461], [8.101, 7.905, 3.391], [8.161, 9.39, 6.497]], "Zr": [[10.758, 1.557, 0.186], [7.122, 5.481, 5.263], [7.173, 3.512, 8.784], [6.97, 9.103, 9.45], [9.007, 2.34, 5.236], [10.639, 8.869, 9.274], [4.704, 5.323, 2.8], [4.017, 10.176, 10.592], [2.451, 9.278, 3.378], [8.453, 6.617, 8.093], [8.975, 4.419, 2.607], [2.855, 5.456, 10.822], [6.797, 5.874, 0.493], [10.56, 5.707, 5.144], [4.102, 3.322, 5.43], [5.973, 0.604, 7.304], [9.423, 1.247, 8.146], [5.0, 8.525, 5.543], [1.289, 3.393, 7.665], [2.513, 10.603, 7.563], [3.912, 2.769, 9.546], [6.063, 0.483, 3.886], [3.266, 2.006, 1.891], [0.031, 7.208, 1.427], [5.399, 8.579, 2.18], [9.895, 4.709, 10.289], [9.425, 10.539, 3.123], [2.136, 7.004, 6.499]]}}, "run_times": ["melt and quench on the learned potential PET-MAD-S 1.6 (with VASP's single points, to correct its pressure), 6 runs (99 to 102 atoms): 6,944 to 9,724 s each on 4 vCPUs (AMD EPYC).", "r²SCAN+rVV10 relaxation in VASP, 6 runs (99 to 102 atoms): 445 to 1,026 s each on 16 vCPUs (AMD EPYC, Intel Xeon).", "r²SCAN response to a field in VASP, 4 runs (99 to 102 atoms): 1,269 to 2,412 s each on 16 vCPUs (AMD EPYC, Intel Xeon).", "r²SCAN+rVV10 force constants in VASP, 4 runs (99 to 102 atoms): 513 to 1,324 s each on 16 vCPUs (AMD EPYC, Intel Xeon).", "r²SCAN+rVV10 elastic constants in VASP, 6 runs (99 to 102 atoms): 853 to 1,473 s each on 16 vCPUs (AMD EPYC, Intel Xeon).", "HSE06 levels in VASP, 4 runs (99 to 102 atoms): 296 to 353 s each on 16 vCPUs (AMD EPYC).", "r²SCAN optical spectrum in VASP, 4 runs (99 to 102 atoms): 637 to 1,588 s each on 16 vCPUs (AMD EPYC, Intel Xeon)."]}